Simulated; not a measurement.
{"formula": "Sc2Mo4In3C3", "space_group": "C2/c", "property": "Bader charges", "method": {"name": "r²SCAN, with Bader's analysis of the density", "program": "our DFT code", "known_error": "In our tests on over 100 crystals, our DFT code's and VASP's mean charges of an element differed by 0.01 e in the median, and by about 0.3 e at most, in perchlorates, where our DFT code's match a calculation with all the electrons."}, "notes": ["A Bader charge is not an oxidation state: in a salt it's usually smaller, and in an alloy it also counts how the atoms share the space.", "Our own script averages the atoms' charges, and gives any maximum of the density on a bond between two like atoms of a non-metal or metalloid to those atoms.", "Electrons between the atoms, as in an electride, count as an atom's unless the density has a maximum there."], "structure": {"cell": {"a": 9.556, "b": 5.557, "c": 14.4, "beta": 103.18}, "sites": [["Sc", "8f", 0.0463, 0.08, 0.9046], ["Mo", "8f", 0.1089, 0.4089, 0.0737], ["Mo", "8f", 0.2287, 0.4217, 0.4265], ["In", "4e", 0, 0.5367, 0.25], ["In", "8f", 0.1914, 0.107, 0.2524], ["C", "4c", 0.25, 0.25, 0], ["C", "8f", 0.0849, 0.2545, 0.4998]], "relaxed_in": "r²SCAN", "starting_structure": "a calculated one from the Open Quantum Materials Database"}, "values": {"mean_charges_e": {"Sc": 1.58, "Mo": 0.8, "In": -0.49, "C": -1.64}, "mean_basin_volumes_Å3": {"Sc": 10.4, "Mo": 15.3, "In": 23.4, "C": 11.2}}, "ground_state": {"method": "r²SCAN", "program": "our DFT code", "energy_above_hull_meV_per_atom": 1, "magnetic_order": "none"}, "run_times": {"this_property": ["Our DFT code, r²SCAN single point with Bader charges (24 atoms, 243 k-points): 45 s on 16 vCPUs (Intel Xeon)."]}}